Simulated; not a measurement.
{"formula": "ScNi2Ga", "space_group": "Fm-3m", "property": "surface energy and work function", "of": {"face": "(1 1 0)", "termination": "ScNi2Ga, with ScNi2Ga at 2.12 Å beneath it as cut"}, "method": {"name": "r²SCAN on a slab", "program": "dft", "known_error": "In our r²SCAN tests, work functions were 0.2 eV too low on average and up to 0.7 (37 faces of 16 crystals), and five elements' mean surface energies within 21% of measurement; compounds' are untested."}, "notes": ["The slab has no spin, so any moment that Ni would take up at the face is left out.", "The surface stress is rough: in our test on one face of a metal, it went from 0.8 to 1.9 N/m with the mesh and the thickness.", "The cut breaks 15.8 Ni–Ga (2.59 Å), 15.8 Ni–Ni (2.99 Å), 15.8 Sc–Ga (2.99 Å) and 15.8 Sc–Ni (2.59 Å) bonds per nm², for the two new faces together.", "The slab is bare and stoichiometric. A learned potential (PET-OMat) chose its cut and starting positions, from which r²SCAN relaxed it. A reconstruction may have been missed, and no other thickness was tried.", "The remaining notes are on the crystal's structure and ground state.", "A real form can lie above another if it is made at high pressure or temperature. DFT can also misrank two forms, as r²SCAN puts rutile above anatase, and hcp Co above bcc."], "values": {"surface_energy_J_per_m2": 1.49, "work_function_eV": 3.91, "tensile_surface_stress_averaged_over_directions_N_per_m": 2.7, "outer_atoms_move_out_from_slab_middle_A": {"Sc": 0.15, "Ni": -0.16, "Ga": -0.02}}, "structure": {"cell": {"a": 5.987}, "sites": [["Sc", "4a", 0, 0, 0], ["Ni", "8c", 0.25, 0.25, 0.25], ["Ga", "4b", 0.5, 0.5, 0.5]], "relaxed_in": "r²SCAN", "starting_structure": "a measured one from the Crystallography Open Database", "slab": {"atoms": 28, "thickness_A": 14.8, "surface_cell": {"a": 4.23, "b": 5.99, "gamma": 90.0}}}, "ground_state": {"method": "r²SCAN", "program": "dft", "energy_above_hull_meV_per_atom": 26, "magnetic_order": "none"}, "notes_on_the_results": {"notes": ["The remaining notes are on the crystal's structure and ground state.", "Another structure of this formula, one from OQMD in space group P6_3/mmc, lies 7 meV per atom below the crystal."]}, "run_times": {"this_property": ["The learned potential PET-OMat, first guess at the structure, which DFT may not use (4 atoms): 10 s on 4 vCPUs (AMD EPYC).", "The learned potential PET-OMat, screening and relaxations of candidate slabs, 3 runs (at most 112 atoms): from 35 s (1 face) to 2.3 min (7 faces) on 16 vCPUs (AMD EPYC), summing to 3.8 min.", "r²SCAN relaxation in a fixed cell, 5 runs (cell with vacuum): from 15 s (20 atoms, 81 k-points, 4 steps) to 78 s (40 atoms, 45 k-points, 5 steps) on 16 vCPUs (AMD EPYC), summing to 3.7 min.", "r²SCAN single point, 7 runs: from 22 s (20 atoms, 169 k-points, cell with vacuum) to 97 s (40 atoms, 104 k-points, cell with vacuum) on 16 vCPUs (AMD EPYC), summing to 5.2 min.", "r²SCAN single point, 3 runs (4 atoms): from 26 s (3,211 k-points) to 53 s (4,030 k-points) on 4 vCPUs (AMD EPYC), summing to 1.8 min.", "Together these used 3.5 vCPU-hours.", "These runs were for 5 cuts of its faces together."]}}